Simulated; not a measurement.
{"formula": "CoAl2Cr3S8", "space_group": "R3m", "property": "electronic permittivity and Born charges", "method": {"name": "HSE06 perturbation theory, with the ions held, on the structure from r²SCAN, in its magnetic order", "program": "dft", "known_error": "In our tests of HSE06 on 15 magnetic insulators, beside four in which it gave no value or didn't finish, the electronic permittivity was typically 6% from the measured one, and no crystal's mean error was much over 10%, except in two compounds of Eu, whose values were 20 and 51% too high."}, "notes": ["The indices and the reflectance, at normal incidence, hold well below the gap and above the vibrations, and the polarisability is by Clausius and Mossotti's relation.", "Tensors have x along a and y in the plane of a and b, and a Born tensor is that of the atom at its site's listed position, with a row for each direction of the field. An element's sites are numbered in the structure's order.", "The structure's stability wasn't tested in HSE06.", "The remaining notes are on the crystal's structure and ground state.", "r²SCAN's large moments can open a gap in a chalcogenide or pnictide of Fe, Co or Ni that is really a metal, as FeSe is, though a real gap may also be over twice as wide.", "r²SCAN can choose the wrong magnetic order, or give one to a crystal that really has none."], "caution": "Some of these results are doubtful; see the notes after them.", "structure": {"cell": {"a": 7.009, "c": 17.327}, "sites": [["Co", "3a", 0, 0, 0], ["Al", "3a", 0, 0, 0.2532], ["Al", "3a", 0, 0, 0.6356], ["Cr", "9b", 0.1706, 0.8294, 0.4605], ["S", "3a", 0, 0, 0.3851], ["S", "3a", 0, 0, 0.8689], ["S", "9b", 0.1586, 0.8414, 0.7156], ["S", "9b", 0.1777, 0.8223, 0.2107]], "relaxed_in": "r²SCAN", "starting_structure": "a calculated one, made by putting other elements into a structure from the Materials Project or the Crystallography Open Database and relaxing it with the learned potential PET-OMat"}, "values": {"electronic_permittivity": 8.48, "refractive_index": 2.91, "principal_refractive_indices": [2.912, 2.912, 2.912], "birefringence": 0.0, "reflectance_below_the_gap": 0.239, "electronic_polarisability_Å3_per_formula_unit": 41.9, "electronic_permittivity_tensor": [[8.48, 0, 0], [0, 8.48, 0], [0, 0, 8.48]], "born_charges_e": [{"site": "Co", "mean": -0.03, "tensor": [[-0.14, 0, 0], [0, -0.14, 0], [0, 0, 0.2]]}, {"site": "Al1", "mean": 3.21, "tensor": [[3.09, 0, 0], [0, 3.09, 0], [0, 0, 3.43]]}, {"site": "Al2", "mean": 3.04, "tensor": [[2.36, 0, 0], [0, 2.36, 0], [0, 0, 4.39]]}, {"site": "Cr", "mean": 2.31, "tensor": [[2.83, -0.44, -0.2], [-0.44, 2.32, 0.11], [0.12, -0.07, 1.8]]}, {"site": "S1", "mean": -1.99, "tensor": [[-1.71, 0, 0], [0, -1.71, 0], [0, 0, -2.55]]}, {"site": "S2", "mean": -1.42, "tensor": [[-1.68, 0, 0], [0, -1.68, 0], [0, 0, -0.91]]}, {"site": "S3", "mean": -1.18, "tensor": [[-0.83, -0.46, -0.48], [-0.46, -1.35, 0.28], [-0.04, 0.02, -1.35]]}, {"site": "S4", "mean": -2.07, "tensor": [[-2.26, 0.23, 0.43], [0.23, -1.99, -0.25], [0.45, -0.26, -1.97]]}]}, "ground_state": {"method": "r²SCAN", "program": "dft", "energy_above_hull_meV_per_atom": 0, "magnetic_order": "antiferromagnetic"}, "notes_on_the_results": {"notes": ["Where the gap without exact exchange is narrow or closed, as it is here, HSE06's electronic permittivity can be far off."]}, "run_times": {"this_property": ["HSE06 single point (28 atoms, 25 k-points, spin-polarised): 74 s on 16 vCPUs (Intel Xeon).", "HSE06 DFPT permittivity and Born charges with their ground state (28 atoms, 25 k-points, further k-points of its own for the field's response, spin-polarised): 14 min on 32 vCPUs (Intel Xeon).", "Together these used 7.8 vCPU-hours."]}}